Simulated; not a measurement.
{"formula": "Sr10RhRu4O20", "space_group": "I4/m", "property": "electric field gradients and quadrupole couplings", "method": {"name": "r²SCAN", "program": "dft", "known_error": "In our tests on 74 crystals, none a known magnet or with a U, 83 quadrupole couplings lay typically 10% from the measured ones, but small ones can be far off, and in four salts with nearly degenerate d orbitals Fe's Mössbauer splittings were mostly 1.6 to 3 times too large."}, "notes": ["The gradients are for atoms at rest. Vzz is the tensor's principal value of largest size. A coupling is the size of eQVzz/h, for the isotope's tabulated quadrupole moment Q (Stone, IAEA, INDC(NDS)-0833, 2021). A site's number counts its element's sites in the structure's order.", "The gradients are those of the magnetic state, whose order, uneven filling of the orbitals or slight distortion can give a site a gradient or an asymmetry that the structure's symmetry forbids. Where it makes a site's atoms differ, the largest is given. An NQR line leaves out the hyperfine field of that order, which would split it.", "The remaining notes are on the crystal's structure and ground state.", "Without a U, r²SCAN can turn an insulating oxide or halide with moments into a metal.", "r²SCAN can give a metal moments that are too large, or that the real one lacks, and can choose the wrong order."], "caution": "Some of these results are doubtful; see the notes after them.", "values": {"sites": {"Sr1": {"Vzz_1e21_V_per_m2": -3.47, "asymmetry": 0.0, "isotope": "87Sr", "quadrupole_coupling_size_MHz": 25.6, "highest_NQR_line_MHz": 4.27}, "Sr2": {"Vzz_1e21_V_per_m2": -3.64, "asymmetry": 0.23, "isotope": "87Sr", "quadrupole_coupling_size_MHz": 26.8, "highest_NQR_line_MHz": 4.45}, "Rh": {"Vzz_1e21_V_per_m2": -5.45, "asymmetry": 0.0}, "Ru": {"Vzz_1e21_V_per_m2": 4.97, "asymmetry": 0.18, "isotope": "101Ru", "quadrupole_coupling_size_MHz": 55.3, "highest_NQR_line_MHz": 16.5}, "O1": {"Vzz_1e21_V_per_m2": 9.87, "asymmetry": 0.22, "Vzz_axis": "at right angles to c (towards a neighbouring Ru)", "isotope": "17O", "quadrupole_coupling_size_MHz": 6.11, "highest_NQR_line_MHz": 1.82}, "O2": {"Vzz_1e21_V_per_m2": 8.08, "asymmetry": 0.0, "Vzz_axis": "along c (towards a neighbouring Rh)", "isotope": "17O", "quadrupole_coupling_size_MHz": 5.0, "highest_NQR_line_MHz": 1.5}, "O3": {"Vzz_1e21_V_per_m2": 11.5, "asymmetry": 0.09, "Vzz_axis": "at right angles to c (along its bonds to Rh and Ru)", "isotope": "17O", "quadrupole_coupling_size_MHz": 7.13, "highest_NQR_line_MHz": 2.14}, "O4": {"Vzz_1e21_V_per_m2": 9.71, "asymmetry": 0.1, "Vzz_axis": "at right angles to c (towards a neighbouring Ru)", "isotope": "17O", "quadrupole_coupling_size_MHz": 6.01, "highest_NQR_line_MHz": 1.8}, "O5": {"Vzz_1e21_V_per_m2": 6.36, "asymmetry": 0.2, "Vzz_axis": "along c (towards a neighbouring Ru)", "isotope": "17O", "quadrupole_coupling_size_MHz": 3.94, "highest_NQR_line_MHz": 1.17}}}, "structure": {"cell": {"a": 8.725, "c": 12.632}, "sites": [["Sr", "4e", 0, 0, 0.3541], ["Sr", "16i", 0.099, 0.2962, 0.1452], ["Rh", "2a", 0, 0, 0], ["Ru", "8h", 0.1995, 0.5991, 0], ["O", "4c", 0, 0.5, 0], ["O", "4e", 0, 0, 0.164], ["O", "8h", 0.0981, 0.7953, 0], ["O", "8h", 0.2992, 0.4001, 0], ["O", "16i", 0.0998, 0.2978, 0.339]], "relaxed_in": "r²SCAN", "starting_structure": "a guess, made by putting other elements into another crystal's structure, and relaxing or resizing it with learned potentials"}, "ground_state": {"method": "r²SCAN", "program": "dft", "energy_above_hull_meV_per_atom": 0, "magnetic_order": "ferromagnetic", "kind_of_order_is_decided_in_this_method": false}, "notes_on_the_results": {"notes": ["By Löwdin's projections, O1's p orbital along the axis of Vzz holds 1.49 electrons, and the two across it 1.72 each on average; O3's p orbital along the axis of Vzz holds 1.47 electrons, and the two across it 1.74 each on average; O4's p orbital along the axis of Vzz holds 1.49 electrons, and the two across it 1.72 each on average. These counts move charge from anions to cations, so they compare only between sites with like neighbours, and to about 0.03 electron. In our tests such counts followed large changes of a gradient, but not always those of about 10%.", "At Sr1, Sr2, Rh and Ru, a coarser mesh of k-points may change the gradient by up to a quarter, or by 0.04 × 10²¹ V/m² where it is small.", "The remaining notes are on the crystal's structure and ground state.", "The magnetic order is undecided, since the lowest states are too close to rank with confidence.", "The ground state leaves out spin–orbit coupling, which is strong on Ru, and can change or remove the moments, and with them the order and any gap."]}, "run_times": {"this_property": ["r²SCAN single point with electric field gradients, 2 runs (35 atoms, spin-polarised): 42 s (5×5×5 k-mesh) and 91 s (200 k-points) on 16 vCPUs (AMD EPYC).", "r²SCAN single point (35 atoms, 200 k-points, spin-polarised): 2.2 min on 16 vCPUs (Intel Xeon).", "Together these used 71 vCPU-minutes."]}}